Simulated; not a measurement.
{"fragment": "SiCl3", "formula": "SiCl3", "face": "W(110)", "about": "Part of a network of reactions for the thermal atomic layer deposition of W on itself. The slab was cut from the crystal at rev-vdW-DF2's lattice (a = 3.172 Å), and is 6.7 Å thick, with its lowest 50% of atoms held. In rev-vdW-DF2's tests of this slab with Cl, CO and an adatom, a finer k-mesh than the energies' moved an energy of adsorption by up to 0.04 eV (2.1%), a wider cell (where the site was the same) by 0.010 eV (0.5%), and more held layers by 0.02 eV (0.8%), where the percentages are of those energies' mean size.", "method": "Plane-wave PAW DFT. rev-vdW-DF2 made the structures and vibrations, from starts that learned potentials proposed, and r²SCAN+rVV10, optB88-vdW and RPBE are single points on those structures. optB88-vdW is close kin to rev-vdW-DF2, so their agreement shows little, and RPBE has no dispersion, so it binds large fragments too weakly. A star marks what is adsorbed. Each fragment is alone in its cell on a clean face, where a film that grows is crowded and rough. Energies are electronic, with no zero-point energy unless they say so. The slab is W64, with its lowest 32 atoms held, in a cell of 1.14 nm² by 25 Å, with a dipole correction. Its k-mesh is 3×3 for structures and 3×3 for energies, which are extrapolated from a Gaussian smearing of 0.2 eV. Each energy had a search for lower electronic states. rev-vdW-DF2's also tested for a magnet, and the other methods have spin only where it found one. Free molecules and solids were relaxed in rev-vdW-DF2 too, in cells and meshes of their own, and each method has one cutoff for them and the slab. Atoms count as bonded within 1.22 times the sum of their covalent radii plus 0.1 Å, and hollows of different stacking aren't told apart. Wavenumbers are with the slab held still, so by the reduced mass the stretch of a bond to one of its atoms is too low, by up to about half where that atom is much the lighter.", "search": "The learned potential PET-MAD relaxed 112 starts, which were made by docking it at random sites. It then tried 64 changes to the lowest. Another learned potential relaxed 144 more starts. DFT relaxed 5 of the proposed structures.", "known_errors": ["Against 9 binding energies of H, O and small molecules on Ru, Rh and Ir, derived from measurements, the mean absolute error was 0.33 eV (29% of the mean size) in rev-vdW-DF2, 0.49 (43%) in r²SCAN+rVV10, 0.33 (29%) in optB88-vdW and 0.29 (25%) in RPBE. In rev-vdW-DF2, all of them were too strong. RPBE's error is mostly that of NH₃ and two alkanes, which it binds too weakly or not at all. In rev-vdW-DF2, 7 differences between them of over 0.2 eV (0.61 on average) were 25% off, and 100% had the right sign. So rev-vdW-DF2 missed our pass mark (0.2 eV and 25%, with differences under 50% off and 85% right in sign). Trends between faces are barely tested. No measured case had a halogen, a precursor or a large ligand, or was on Mo or a compound.", "A random 75 early fragments were searched again, about three times as hard and from another seed. In rev-vdW-DF2 that found a state over 0.1 eV lower (3% of a mean formation energy) in 6 of them, by at most 0.8 eV. The larger ones among them had had about 50 to 65 starts on PET-MAD, where later ones have 112."], "first_starts_that_became_something_else_on_PET-MAD": {"SiCl* + 2 Cl*": 34, "SiCl2* + Cl*": 21, "3 Cl* + Si*": 8}, "formation_energy_eV": {"reaction": "3 HCl(g) + SiH4(g) → SiCl3* + 3.5 H2(g)", "rev-vdW-DF2": -4.44, "r²SCAN+rVV10": -4.71, "optB88-vdW": -4.47, "RPBE": -3.15, "range": "1.56 eV, 37% of their mean size (0.27 eV without RPBE)", "signs": "agree"}, "in_rev-vdW-DF2": {"bonded": "Cl to 1 W (×2); Si to 3 W", "bonds_to_the_slab_Å": {"Cl1–W(s)": [2.6], "Si2–W(s)": [2.45, 3.12, 3.12], "Cl3–W(s)": [2.6]}, "own_bonds_Å": {"Cl1–Si2": 2.23, "Si2–Cl3": 2.22, "Si2–Cl4": 2.08}, "bader_charge_e": -0.58, "bader_charges_e": {"Cl1": -0.68, "Si2": 1.51, "Cl3": -0.68, "Cl4": -0.72}, "work_function_eV": {"clean": 5.02, "with_it": 5.08}, "d_band_centre_of_the_bonded_atoms_when_clean_eV": 0.0, "largest_move_of_a_slab_atom_Å": 0.08, "wavenumbers_cm-1": "42 55 62 87 147 155 176 182 240 335 357 512", "poses_and_their_eV_above_it_on_the_structures_mesh": [["Cl to 1 W (×2); Si to 3 W", 0.0], ["Cl to 1 W (×2); Si to 2 W", 0.03]], "structure_Å": "Cl1 0.00 0.00 2.67; Si2 2.14 0.49 2.32; Cl3 1.90 2.67 2.67; Cl4 2.98 -0.11 4.12; W(s) 0.03 0.00 0.07; W(s) 1.90 2.65 0.07; W(s) 2.83 0.01 0.02"}, "doubts": ["Some of these results are doubtful; see the notes after them."], "notes_on_the_results": {"doubts": ["In DFT 1 of its 5 starts didn't stay whole, and the lowest of those became SiCl* + 2 Cl*, so this minimum may be a high and short-lived one, whose energy is no guide to how strongly the face binds it."]}, "run_times": ["a search for a fragment's poses with the learned potential PET-MAD (68 atoms): 329 s on 16 vCPUs (Intel Xeon).", "relaxations with a learned potential, and not DFT (68 atoms): 17 s on one shared H100.", "rev-vdW-DF2 relaxation of a slab, 6 runs (64 to 68 atoms): 78 to 392 s each on 16 vCPUs (AMD EPYC, Intel Xeon).", "rev-vdW-DF2 single point on a slab, with a search for lower electronic states, 4 runs (64 to 68 atoms): 122 to 955 s each on 16 vCPUs (AMD EPYC, Intel Xeon).", "r²SCAN+rVV10 single point on a slab, with a search for lower electronic states, 2 runs (64 to 68 atoms): 151 to 188 s each on 16 vCPUs (AMD EPYC).", "optB88-vdW single point on a slab, with a search for lower electronic states, 2 runs (64 to 68 atoms): 45 to 188 s each on 16 vCPUs (AMD EPYC, Intel Xeon).", "RPBE single point on a slab, with a search for lower electronic states, 2 runs (64 to 68 atoms): 29 to 39 s each on 16 vCPUs (AMD EPYC).", "rev-vdW-DF2 force constants of an adsorbate by finite differences in the DFT code (68 atoms): 1,234 s on 16 vCPUs (Intel Xeon)."]}